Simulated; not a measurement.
{"formula": "BiSb3Te6", "space_group": "R-3m", "property": "barrier to an atom's migration", "of": {"atom": "Te", "mechanism": "interstitial", "path": "the easiest"}, "method": {"name": "HSE06 in a supercell, on paths from nudged elastic bands in the learned potential PET-MAD", "program": "The DFT code, with UPET 0.3.1 and ASE 3.30 for the paths", "known_error": "In our tests on 21 barriers of charged defects in insulators, nearly all of them vacancies, HSE06 missed the measured one by 0.16 eV on average and was too low in 17, where r²SCAN missed by 0.13 eV; none of those defects was neutral."}, "notes": ["The barrier is the least energy, above the lowest form of one isolated interstitial, at which the hops that were found join into an endless path. The energy to make the interstitial, its binding to other defects, and zero-point motion are left out.", "The supercell has 80 atoms and repeats every 14.4 Å, with the crystal's lattice held. The supercell is neutral, but its interstitial may pass charge to the crystal's bands, and a real one may be charged. The lattice is r²SCAN+rVV10's, and HSE06's own could give another barrier. Nothing is added to HSE06 for the dispersion forces that the ground state's method has.", "The potential's own figures, the hops' lengths and the size corrections come from structures that the learned potential PET-MAD relaxed and DFT didn't. The potential was trained on r²SCAN.", "Each energy has its own size correction, for the strain between the defect and its periodic copies, which the potential finds in a cell of 320 atoms.", "HSE06 samples the supercell's whole zone with a mesh of 4 k-points.", "An element's sites are numbered in the order in which the structure lists them.", "The search follows a limited number of forms and hops, and can miss a lower path.", "Fixed settings of the search for hops, unless a run says otherwise: BFGS relaxes the defect's forms to 0.015 eV/Å or for 150 steps, whichever comes first. Each hop is first relaxed halfway along, in up to 5 of the roomiest ways past the atoms in between. Only hops that may bear on a barrier, and a few more, get a band, by one of those ways. Another way gets one only if its middle lies below that band's top, so a lower way can be missed. A band starts with 5 to 9 images between its ends, and has springs of 1 eV/Å² and the improved tangent. FIRE moves it to 0.3 eV/Å or for 25 steps, and then, with its top image climbing and looser limits for the others, to 0.04 eV/Å or for 80 steps. A band that passes a resting place is split there. A top image that hasn't settled is then moved on its own, by BFGS. A hop is given up if its ends relax to other places, if over 0.12 eV/Å is left on its top image, or if an atom jumps over 2.2 Å between images. In a larger cell BFGS relaxes each form and saddle to 0.01 eV/Å or for 110 steps, with a saddle kept from moving along its band. Any band still running 120 minutes into the search is stopped, and so is any relaxation at 180 minutes.", "Fixed settings of DFT's correction of a hop: it takes up to 10 quasi-Newton steps, which start from the potential's force constants and move no atom over 0.2 Å. They end once the next is predicted to change the energy by under 0.02 eV, or 0.06 after the last that is allowed, and that change is added. A saddle whose first forces reach 0.15 eV/Å (rms) is also tested by a step off it, if any step is left. HSE06 takes its own such steps after the semilocal functional's, from that one's geometry and force constants wherever it has settled the cell.", "The values leave out spin–orbit coupling.", "The remaining notes are on the crystal's structure and ground state.", "The ground state's band edges weren't searched for again with spin–orbit coupling, so its gap with that may be too wide. The ground state's two gaps alone don't show whether spin–orbit coupling has inverted the bands.", "Without spin–orbit coupling, the gap in r²SCAN+rVV10 of a compound of Pb, Bi or Po can be far wider than the real one, as it is in PbTe and Bi₂Te₃.", "With spin–orbit coupling a gap in r²SCAN+rVV10 is usually too narrow, unless the bands are inverted, so it needn't be nearer the real one than the gap without."], "caution": "Some of these results are doubtful; see the notes after them.", "structure": {"cell": {"a": 8.628, "c": 31.106}, "sites": [["Bi", "6c", 0, 0, 0.3984], ["Sb", "18h", 0.1659, 0.8341, 0.9363], ["Te", "3a", 0, 0, 0], ["Te", "6c", 0, 0, 0.2162], ["Te", "9e", 0.5, 0, 0], ["Te", "18h", 0.1621, 0.8379, 0.1192]], "relaxed_in": "r²SCAN+rVV10", "starting_structure": "an ordered model of a disordered alloy, made by putting other elements into a structure from the Materials Project or the Crystallography Open Database and relaxing it with the learned potential PET-OMat"}, "values": {"barrier_eV": 0.26, "path_crosses_the_crystal": "in the ab plane", "hops_calculated_in_DFT": [{"between": "form B and form B", "atoms_move_by_Å": [0.83, 0.83], "saddle_above_the_lowest_form_eV": 0.04}, {"between": "form B and form C", "atoms_move_by_Å": [2.41, 1.23, 1.18], "saddle_above_the_lowest_form_eV": 0.26}, {"between": "form B and form A", "atoms_move_by_Å": [1.37, 1.36, 1.18], "saddle_above_the_lowest_form_eV": 0.26}], "energy_above_the_lowest_form_eV": {"form B": 0.0, "form A": 0.03, "form C": 0.08, "form D": 0.21}, "neighbours_of_the_atom_that_moves_farthest": {"at_the_limiting_saddle": "1 Sb at 2.83 Å and 1 Bi at 3.87 Å", "nearest_other_atom_there": "Te at 2.88 Å", "nearest_Sb_there_had_they_not_moved": "2.31 Å"}, "size_correction_in_the_barrier_eV": 0.0, "by_the_learned_potential_alone": {"barrier_eV": 0.18, "energies_along_the_limiting_hop_without_size_correction_eV": [0.02, 0.07, 0.06, 0.18, 0.08, 0.04, 0.05], "limiting_hop_bows_by_Å": 1.1}}, "ground_state": {"method": "r²SCAN+rVV10", "program": "dft", "energy_above_hull_meV_per_atom": 0, "magnetic_order": "none"}, "notes_on_the_results": {"notes": ["As the potential relaxes it, without DFT, the interstitial can rest in several forms. Form A is a pair of Te atoms 2.75 Å apart, in place of one on a site of Te4. Form B, which is 0.02 eV higher, is a pair of Te atoms 2.71 Å apart, in place of one on a site of Te2. Form C, which is 0.04 eV higher, is a pair of Te atoms 2.70 Å apart, in place of one on a site of Te4. Form D, which is 0.14 eV higher, is a pair of Te atoms 2.69 Å apart, in place of one on a site of Te4.", "The path also needs 2 other kinds of hop, with lower saddles, which this calculation left to the potential.", "For comparison, r²SCAN+rVV10 by the DFT code puts the limiting saddle 0.19 eV above the same form of the interstitial, with the same correction for the cell's size, where HSE06 has 0.26.", "The interstitial and the saddle were both started with a spin, and ended with none.", "On the interstitial as r²SCAN+rVV10 had relaxed it, HSE06 found forces of 0.12 eV/Å (rms), and took 1 step, which moved atoms by up to 0.05 Å. On the saddle as r²SCAN+rVV10 had relaxed it, HSE06 found forces of 0.11 eV/Å (rms), and took 1 step, which moved atoms by up to 0.05 Å.", "Of 36 candidate hops, the potential has a finished band for 8. With no correction for the cell's size, it has the limiting hop's top at 0.18 eV. The lowest hops that this calculation left to the potential are one from form A to form C, of 1.31 Å, with its top at 0.06 eV; one from form B to form B, of 1.25 Å along a, at 0.07 eV; one from form D to form D, of 1.00 Å along a, at 0.17 eV. Those with no finished band include one from form C to form D, in which 2 atoms move, by 1.05 and 0.92 Å, whose roughly relaxed middle lies at 0.21 eV.", "For such a defect a potential can be much farther from DFT than for a simple ion in a salt. To the potential this lattice is squeezed, with a mean pressure of 0.9 GPa, which can shift its own values.", "In the supercell the potential has 0.18 eV for the saddle that limits its own easiest path, and on the same structures, with no atom moved, a second potential, PET-OMat, has 0.17 eV."]}, "run_times": {"this_property": ["HSE06 single point (20 atoms, 4 k-points): 13 s on 16 vCPUs (AMD EPYC).", "HSE06 single point, 14 runs (81 atoms, 4 k-points, spin-polarised): 7.8 to 16 min each on 32 vCPUs (Intel Xeon), summing to 2.9 h.", "r²SCAN+rVV10 single point (20 atoms, 4 k-points): 10 s on 4 vCPUs (AMD EPYC).", "r²SCAN+rVV10 single point, 14 runs (81 atoms, 4 k-points, spin-polarised): 62 s to 2.1 min each on 16 vCPUs (AMD EPYC), summing to 20 min.", "The learned potential PET-MAD, relaxations and nudged elastic bands for an interstitial's hops, then single points of the smaller cell in PET-OMat (81 atoms, at least 8 paths, minima and saddles relaxed again with 321 atoms): 4.1 min on 16 vCPUs (Intel Xeon).", "The learned potential PET-MAD, finite-difference Hessian to precondition DFT's steps, 7 runs (81 atoms): 57 to 75 s each on 4 vCPUs (Intel Xeon), summing to 8.3 min.", "Together these used 101 vCPU-hours."]}}